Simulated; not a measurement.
{"formula": "Zr0.5Hf0.5VSi", "space_group": "P4/nmm", "property": "random alloy", "of": {"alloy": "Zr1-xHfxVSi", "x": 0.5}, "method": {"name": "r²SCAN on a special quasirandom cell of 60 atoms, at 0 K and without the entropy of mixing", "program": "The DFT code, and icet 4.0 for the arrangement", "known_error": "We have no test on such alloys, and in our tests on eight alloys of two metals, the mixing energy missed the measured or fitted one by 17 meV per atom on average, and by 48 in Cu–Au."}, "notes": ["The cell's spins were started in the antiferromagnetic order that was found for ZrVSi. No other start was tried, so a lower state may exist, and a real alloy's spins may be disordered. The mixing energy is taken from each end member's own lowest state, which for HfVSi has no moments.", "In our tests on metals, r²SCAN made strong magnets' moments 14% too large on average, and gave moments to many that have no magnetic order, which can also shift a mixing energy."], "values": {"mixing_energy_meV_per_atom": 1.0, "interaction_parameter_eV_per_shared_site": 0.013, "formation_energy_eV_per_atom": -0.796, "net_spin_moment_μB_per_atom": 0.0, "mean_sizes_of_spin_moments_in_atomic_spheres_μB": {"V": 0.14}, "density_g_per_cm3": 7.37, "volume_Å3_per_atom": 16.07, "volume_above_vegards_law_percent": 0.0}, "structure": {"origin_choice": 2, "cell": {"a": 3.662, "c": 7.191}, "sites": [[{"Zr": 0.5, "Hf": 0.5}, "2c", 0.25, 0.25, 0.3599], ["V", "2a", 0.75, 0.25, 0], ["Si", "2c", 0.25, 0.25, 0.7544]], "relaxed_in": "r²SCAN", "starting_structure": "one between the relaxed ZrVSi and HfVSi, both begun in the structure of ZrVSi, which is a measured one from the Crystallography Open Database"}, "ground_state": {"method": "r²SCAN", "program": "dft", "energy_above_hull_meV_per_atom": 1}, "notes_on_the_results": {"notes": ["The mixing energy takes the end members on the cell's own k-points, and would be 1.5 meV per atom with them on their usual meshes. In our tests on small cells of metals, the k-points left errors of up to 4 meV per atom in the mixing energy.", "The structure is the supercell's average, in ZrVSi's symmetry, and the atoms lie up to 0.02 Å from its sites. A learned potential took the relaxation's first steps, and DFT finished it.", "The formation energy is relative to hcp Hf, ω-Zr (lower in r²SCAN than its usual form), bcc V and diamond Si."]}, "run_times": {"this_property": ["r²SCAN single point, 11 runs: from 6 s (6 atoms, 512 k-points, light settings) to 23 s (12 atoms, 256 k-points, spin-polarised, light settings) on 4 vCPUs (AMD EPYC), summing to 2.0 min.", "r²SCAN single point, 5 runs (12 atoms, spin-polarised): from 10 s (243 k-points, light settings) to 22 s (216 k-points, light settings) on 16 vCPUs, summing to 72 s.", "r²SCAN relaxation, 2 runs (6 atoms, 384 k-points, spin-polarised, 6 steps): 10 to 12 s each on 16 vCPUs (AMD EPYC).", "r²SCAN single point with band energies (12 atoms, 484 k-points, bands at 130 k-points, spin-polarised): 23 s on 16 vCPUs (AMD EPYC).", "The learned potential PET-OMat, first guess at the structure, which DFT may not use (6 atoms): 10 s on 4 vCPUs (AMD EPYC).", "r²SCAN single point, 11 runs: from 5 s (6 atoms, 486 k-points, light settings) to 66 s (12 atoms, 256 k-points, spin-polarised, light settings) on 4 vCPUs, summing to 3.9 min.", "r²SCAN single point, 4 runs (spin-polarised): from 21 s (12 atoms, 256 k-points, light settings) to 29 min (60 atoms, 108 k-points) on 16 vCPUs (Intel Xeon), summing to 32 min.", "r²SCAN relaxation, 4 runs (spin-polarised): from 13 s (6 atoms, 384 k-points, 4 steps) to 27 min (60 atoms, 50 k-points, 5 steps) on 16 vCPUs (Intel Xeon), summing to 53 min.", "r²SCAN single point with band energies (6 atoms, 486 k-points, bands at 234 k-points): 30 s on 4 vCPUs (Intel Xeon).", "The learned potential PET-OMat, relaxations of the shaken end members, with the choice of their supercell (60 atoms): 16 s on 4 vCPUs (Intel Xeon).", "icet and the learned potential PET-OMat, search for a special quasirandom structure, and its relaxation to start DFT from (60 atoms): 14 s on 4 vCPUs (Intel Xeon).", "Together these used 24 vCPU-hours.", "Its runs, timed or not, include those on its pure end members."]}}